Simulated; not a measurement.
{"series": "Ions by the loss of OEt from M(NH2)(OEt)2, in the gas", "what_changes": "the central atom, M", "about": "These values are gathered from the members' own records, and the series may have further members that aren't given here. A pair of members is compared in the methods that have both. The methods disagree on it if two put it in opposite orders, each by more than any stated margin, and it's otherwise too close to tell if one is within that margin. Signs are counted likewise. A percentage is null where the mean size is within the margin. Agreement between methods doesn't show that they're right.", "quantities": [{"quantity": "the threshold at 0 K of dissociative attachment, with the electron on what is lost, in eV", "methods_and_checks": ["A threshold is the least energy that an electron has to bring for the parts at rest, with no barrier or resonance calculated, and a negative one means that the step gives out energy. Single points in PySCF, in a triple-zeta basis with diffuse functions (quadruple zeta for CCSD(T)), on ωB97X-D3(BJ) structures, with a shared spin–orbit shift and, unless the value is vertical, zero-point energy. A member may never have been made. Each ion has the lowest form that any start reached. Other isomers weren't searched for, and may lie lower. Thresholds of attachment aren't checked against measurements."], "members": [{"member": "e⁻ + Sc(NH2)(OEt)2 → Sc(NH2)(OEt) + OEt⁻", "ωB97M-V": 3.42, "PBE0-D3(BJ)": 3.32, "r²SCAN-D4": 3.31, "B2GP-PLYP-D3(BJ)": 3.47, "CCSD(T)": 3.53}, {"member": "e⁻ + Y(NH2)(OEt)2 → Y(NH2)(OEt) + OEt⁻", "ωB97M-V": 3.28, "PBE0-D3(BJ)": 3.09, "r²SCAN-D4": 3.07, "B2GP-PLYP-D3(BJ)": 3.21, "CCSD(T)": 3.25}, {"member": "e⁻ + La(NH2)(OEt)2 → La(NH2)(OEt) + OEt⁻", "ωB97M-V": 3.16, "PBE0-D3(BJ)": 2.98, "r²SCAN-D4": 2.92, "B2GP-PLYP-D3(BJ)": 3.07, "CCSD(T)": 3.07}], "agreement": {"margin": 0.05, "all methods": {"on_each_member's_sign": {"agree": 3, "disagree": 0}, "on_each_pair's_order": {"agree": 3, "disagree": 0}}, "PBE0-D3(BJ) against ωB97M-V": {"on_each_member's_sign": {"agree": 3, "disagree": 0}, "on_each_pair's_order": {"agree": 3, "disagree": 0}, "mean_difference": -0.157, "mean_absolute_difference_as_percent_of_the_mean_size": 4.8, "mean_absolute_difference_in_changes_between_members_as_percent_of_their_mean_size": 34.6}, "r²SCAN-D4 against ωB97M-V": {"on_each_member's_sign": {"agree": 3, "disagree": 0}, "on_each_pair's_order": {"agree": 3, "disagree": 0}, "mean_difference": -0.187, "mean_absolute_difference_as_percent_of_the_mean_size": 5.7, "mean_absolute_difference_in_changes_between_members_as_percent_of_their_mean_size": 50.0}, "B2GP-PLYP-D3(BJ) against ωB97M-V": {"on_each_member's_sign": {"agree": 3, "disagree": 0}, "on_each_pair's_order": {"agree": 3, "disagree": 0}, "mean_difference": -0.0367, "mean_absolute_difference_as_percent_of_the_mean_size": 2.1, "mean_absolute_difference_in_changes_between_members_as_percent_of_their_mean_size": 53.8}, "CCSD(T) against ωB97M-V": {"on_each_member's_sign": {"agree": 3, "disagree": 0}, "on_each_pair's_order": {"agree": 3, "disagree": 0}, "mean_difference": -0.00333, "mean_absolute_difference_as_percent_of_the_mean_size": 2.3, "mean_absolute_difference_in_changes_between_members_as_percent_of_their_mean_size": 76.9}}}, {"quantity": "the threshold at 0 K of dissociative ionisation, in eV", "methods_and_checks": ["A threshold is the least energy that an electron has to bring for the parts at rest, with no barrier or resonance calculated, and a negative one means that the step gives out energy. Single points in PySCF, in a triple-zeta basis with diffuse functions (quadruple zeta for CCSD(T)), on ωB97X-D3(BJ) structures, with a shared spin–orbit shift and, unless the value is vertical, zero-point energy. A member may never have been made. Each ion has the lowest form that any start reached. Other isomers weren't searched for, and may lie lower. The check that follows covers only the members that are marked as within it. On 16 measured thresholds of dissociative ionisation (of halomethanes, three hydrides and three carbonyls), ωB97M-V is off by a mean of 0.25 eV (2.1%), which passes the limit of 3% that was set beforehand, as do its trends."], "members": [{"member": "e⁻ + Sc(NH2)(OEt)2 → Sc(NH2)(OEt)⁺ + OEt + 2 e⁻", "note": "OEt keeps 1 imaginary mode, of up to 64i cm⁻¹, which pushing the atoms that way didn't remove.", "ωB97M-V": 10.58, "PBE0-D3(BJ)": 10.42, "r²SCAN-D4": 10.34, "B2GP-PLYP-D3(BJ)": 10.75, "CCSD(T)": 10.9}, {"member": "e⁻ + Y(NH2)(OEt)2 → Y(NH2)(OEt)⁺ + OEt + 2 e⁻", "note": "OEt keeps 1 imaginary mode, of up to 64i cm⁻¹, which pushing the atoms that way didn't remove.", "ωB97M-V": 10.18, "PBE0-D3(BJ)": 9.96, "r²SCAN-D4": 9.91, "B2GP-PLYP-D3(BJ)": 10.25, "CCSD(T)": 10.38}, {"member": "e⁻ + La(NH2)(OEt)2 → La(NH2)(OEt)⁺ + OEt + 2 e⁻", "note": "OEt keeps 1 imaginary mode, of up to 64i cm⁻¹, which pushing the atoms that way didn't remove.", "ωB97M-V": 9.39, "PBE0-D3(BJ)": 9.21, "r²SCAN-D4": 9.15, "B2GP-PLYP-D3(BJ)": 9.45, "CCSD(T)": 9.5}], "agreement": {"margin": 0.05, "all methods": {"on_each_member's_sign": {"agree": 3, "disagree": 0}, "on_each_pair's_order": {"agree": 3, "disagree": 0}}, "PBE0-D3(BJ) against ωB97M-V": {"on_each_member's_sign": {"agree": 3, "disagree": 0}, "on_each_pair's_order": {"agree": 3, "disagree": 0}, "mean_difference": -0.187, "mean_absolute_difference_as_percent_of_the_mean_size": 1.9, "mean_absolute_difference_in_changes_between_members_as_percent_of_their_mean_size": 5.0}, "r²SCAN-D4 against ωB97M-V": {"on_each_member's_sign": {"agree": 3, "disagree": 0}, "on_each_pair's_order": {"agree": 3, "disagree": 0}, "mean_difference": -0.25, "mean_absolute_difference_as_percent_of_the_mean_size": 2.5, "mean_absolute_difference_in_changes_between_members_as_percent_of_their_mean_size": 2.5}, "B2GP-PLYP-D3(BJ) against ωB97M-V": {"on_each_member's_sign": {"agree": 3, "disagree": 0}, "on_each_pair's_order": {"agree": 3, "disagree": 0}, "mean_difference": 0.1, "mean_absolute_difference_as_percent_of_the_mean_size": 1.0, "mean_absolute_difference_in_changes_between_members_as_percent_of_their_mean_size": 9.2}, "CCSD(T) against ωB97M-V": {"on_each_member's_sign": {"agree": 3, "disagree": 0}, "on_each_pair's_order": {"agree": 3, "disagree": 0}, "mean_difference": 0.21, "mean_absolute_difference_as_percent_of_the_mean_size": 2.1, "mean_absolute_difference_in_changes_between_members_as_percent_of_their_mean_size": 17.6}}}, {"quantity": "the threshold at 0 K of dissociative attachment, with the electron on what remains, in eV", "methods_and_checks": ["A threshold is the least energy that an electron has to bring for the parts at rest, with no barrier or resonance calculated, and a negative one means that the step gives out energy. Single points in PySCF, in a triple-zeta basis with diffuse functions (quadruple zeta for CCSD(T)), on ωB97X-D3(BJ) structures, with a shared spin–orbit shift and, unless the value is vertical, zero-point energy. A member may never have been made. Each ion has the lowest form that any start reached. Other isomers weren't searched for, and may lie lower. Thresholds of attachment aren't checked against measurements."], "members": [{"member": "e⁻ + Sc(NH2)(OEt)2 → Sc(NH2)(OEt)⁻ + OEt", "note": "OEt keeps 1 imaginary mode, of up to 64i cm⁻¹, which pushing the atoms that way didn't remove.", "ωB97M-V": 4.31, "PBE0-D3(BJ)": 4.21, "r²SCAN-D4": 4.32, "B2GP-PLYP-D3(BJ)": 4.43, "CCSD(T)": 4.34}, {"member": "e⁻ + Y(NH2)(OEt)2 → Y(NH2)(OEt)⁻ + OEt", "note": "OEt keeps 1 imaginary mode, of up to 64i cm⁻¹, which pushing the atoms that way didn't remove.", "ωB97M-V": 4.05, "PBE0-D3(BJ)": 3.87, "r²SCAN-D4": 3.96, "B2GP-PLYP-D3(BJ)": 4.07, "CCSD(T)": 3.97}, {"member": "e⁻ + La(NH2)(OEt)2 → La(NH2)(OEt)⁻ + OEt", "note": "OEt keeps 1 imaginary mode, of up to 64i cm⁻¹, which pushing the atoms that way didn't remove.", "ωB97M-V": 4.08, "PBE0-D3(BJ)": 3.89, "r²SCAN-D4": 3.97, "B2GP-PLYP-D3(BJ)": 4.06, "CCSD(T)": 3.93}], "agreement": {"margin": 0.05, "all methods": {"on_each_member's_sign": {"agree": 3, "disagree": 0}, "on_each_pair's_order": {"agree": 2, "disagree": 0, "too_close_to_tell": 1}}, "PBE0-D3(BJ) against ωB97M-V": {"on_each_member's_sign": {"agree": 3, "disagree": 0}, "on_each_pair's_order": {"agree": 2, "disagree": 0, "too_close_to_tell": 1}, "mean_difference": -0.157, "mean_absolute_difference_as_percent_of_the_mean_size": 3.8, "mean_absolute_difference_in_changes_between_members_as_percent_of_their_mean_size": 34.6}, "r²SCAN-D4 against ωB97M-V": {"on_each_member's_sign": {"agree": 3, "disagree": 0}, "on_each_pair's_order": {"agree": 2, "disagree": 0, "too_close_to_tell": 1}, "mean_difference": -0.0633, "mean_absolute_difference_as_percent_of_the_mean_size": 1.7, "mean_absolute_difference_in_changes_between_members_as_percent_of_their_mean_size": 46.2}, "B2GP-PLYP-D3(BJ) against ωB97M-V": {"on_each_member's_sign": {"agree": 3, "disagree": 0}, "on_each_pair's_order": {"agree": 2, "disagree": 0, "too_close_to_tell": 1}, "mean_difference": 0.04, "mean_absolute_difference_as_percent_of_the_mean_size": 1.3, "mean_absolute_difference_in_changes_between_members_as_percent_of_their_mean_size": 53.8}, "CCSD(T) against ωB97M-V": {"on_each_member's_sign": {"agree": 3, "disagree": 0}, "on_each_pair's_order": {"agree": 2, "disagree": 0, "too_close_to_tell": 1}, "mean_difference": -0.0667, "mean_absolute_difference_as_percent_of_the_mean_size": 2.1, "mean_absolute_difference_in_changes_between_members_as_percent_of_their_mean_size": 69.2}}}]}